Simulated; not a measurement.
{"conductor": "Cu (fcc)", "boundary": "Σ49 (853)[-111] symmetric tilt boundary", "disorientation_deg": 43.6, "series": ["The resistance of grain boundaries in Cu (fcc): symmetric tilt about [-111]", "The resistance of the Σ49 (853)[-111] symmetric tilt boundary in cubic conductors"], "method": "Landauer transmission at zero bias between two semi-infinite perfect crystals, from plane-wave PAW DFT in our DFT code, in r²SCAN, PBEsol and LAK (the meta-GGA of Lebeda, Aschebrock and Kümmel), all on one structure. The junction's potential comes from a slab of 265 atoms, with about 15 Å or more of each crystal, k-points that span 38 Å or more, a Gaussian smearing of 0.1 eV and no search for lower electronic states. Each crystal's potential comes from a bulk run of its own. The plane waves fade out smoothly around 450 eV in r²SCAN, 360 eV in PBEsol and 570 eV in LAK. The conductance per area, G, is averaged over the electrons' energies at 300 K, with the atoms at rest, and is summed over 551 inequivalent k-points in r²SCAN, which the program refined. With G₁ and G₂ the perfect crystals' ballistic conductances, the specific resistance is 1/G − (1/G₁ + 1/G₂)/2, a formula that takes the arriving electrons' directions to be randomised. 1 fΩ m² is 10⁻¹⁵ Ω m². In r²SCAN, PBEsol and LAK we left out the program's second self-consistent run, at 300 K and on refined k-points.", "structure_found_by": "The clean boundary is flat, ordered and at 0 K. 941 trials on interatomic potentials, ranked by the learned potential PET-MAD, proposed its forms. r²SCAN relaxed the best in a periodic bicrystal, whose boundaries are about 12 Å apart, and this is the lowest that ended soundly, or the simplest that ties with it. It was then set between two perfect crystals at r²SCAN's lattice, which were held at the offset of that bicrystal's grains, and r²SCAN relaxed the 18 Å between them again, in a slab with about 7 Å or more of each.", "tests": "On 15 ordered grain boundaries in 11 conductors, 25 Å of each crystal in the slab changed the resistance by at most 0.5%. Relaxing a region about 10 Å thicker around each of those boundaries changed its resistance by at most 2%. As a second code, SIESTA with TBtrans repeated 200 of our smaller ordered boundaries in PBEsol, on the same structures and by the same formula. Of those, 95 had a guest, and 183 were drawn at random. It gave no result on 2 more. Our DFT code's whole resistance differed from SIESTA's by a median 1.3%, and by at most 20%.", "lab_check": "This method missed its lab check. As a share of what measured polycrystals show for each boundary crossed, which is itself uncertain by up to twofold, the median resistance of clean coincidence boundaries was about 90% in Al, 20% in Cu and 20% in Ni. Against less certain measurements it was about 50% in Au and 80% in Mo. Aluminium's coherent twin resisted 9 times as much as in its one measurement, in each of two programs. Earlier studies by this method missed too, as real boundaries in bulk metals resisted more than the calculated ones.", "results": {"r²SCAN": {"specific_resistance_fOhm_m2": 0.164, "conductance_per_fOhm_m2": 0.9584, "perfect_crystal's_ballistic_conductance_per_fOhm_m2": 1.14, "percent_of_channels_reflected": 15.8, "program's_estimate_of_the_k_sum's_error_in_the_conductance_percent": 0.6}, "PBEsol": {"specific_resistance_fOhm_m2": 0.163, "conductance_per_fOhm_m2": 0.9602, "perfect_crystal's_ballistic_conductance_per_fOhm_m2": 1.14, "percent_of_channels_reflected": 15.7, "program's_estimate_of_the_k_sum's_error_in_the_conductance_percent": 0.6}, "LAK": {"specific_resistance_fOhm_m2": 0.17, "conductance_per_fOhm_m2": 0.9518, "perfect_crystal's_ballistic_conductance_per_fOhm_m2": 1.14, "percent_of_channels_reflected": 16.2, "program's_estimate_of_the_k_sum's_error_in_the_conductance_percent": 0.6}}, "range_across_methods_as_percent_of_their_mean": 4.1, "resistivity_that_one_such_boundary_across_a_line_every_10_nm_would_add_uOhm_cm": {"r²SCAN": 1.64, "PBEsol": 1.63, "LAK": 1.7}, "the_boundary": {"about": "In r²SCAN, for the clean boundary in the periodic bicrystal. A bond joins atoms within 3.05 Å. An atom is disturbed if its neighbours lie, as a root mean square, over a tenth of the shortest bond from their places in either grain.", "lattice_constants_A": [3.576, 3.576, 3.576], "energy_J_m2": 0.967, "excess_volume_A3_per_A2": 0.26, "repeat's_area_A2": 63.3, "the_boundary's_plane_is": "no mirror or glide plane", "disturbed_atoms_per_nm2": 41.1, "net_bonds_missing_per_nm2": 14.2, "shortest_distances_A": {"bicrystal": {"Cu–Cu": 2.3}, "bulk": {"Cu–Cu": 2.53}}}, "its_electrons": {"method": "r²SCAN", "percent_reflected_at_0.15_eV_below_the_Fermi_level_at_it_and_0.15_eV_above": [15, 16, 17], "least_and_most_Bader_charge_e": {"between_the_crystals": {"Cu": [-0.07, 0.07]}, "in_the_lower_crystal": {"Cu": 0.0}}}, "structure": {"repeat_in_the_plane_A": [[6.1932, 0.0, 0.0], [2.0644, 10.2183, 0.0]], "lower_crystal": {"fills_the_heights_below_A": 2.76, "vectors_A": [[-6.1932, 0.0, 0.0], [-2.0644, -10.2183, 0.0], [-2.0644, 3.8579, 0.1806]], "atoms_A": [["Cu", 6.464, 3.25, 5.92]]}, "atoms_between_A": [["Cu", 6.465, 9.192, 2.85], ["Cu", 2.331, 2.831, 3.024], ["Cu", 6.469, 6.689, 3.207], ["Cu", 2.332, 0.324, 3.391], ["Cu", 6.46, 4.182, 3.572], ["Cu", 4.407, 8.037, 3.759], ["Cu", 6.453, 1.677, 3.932], ["Cu", 4.4, 5.539, 4.123], ["Cu", 2.336, 9.395, 4.297], ["Cu", 4.386, 3.04, 4.473], ["Cu", 2.348, 6.903, 4.661], ["Cu", 4.389, 0.529, 4.84], ["Cu", 2.327, 4.391, 5.018], ["Cu", 6.478, 8.246, 5.206], ["Cu", 2.317, 1.882, 5.363], ["Cu", 6.47, 5.751, 5.543], ["Cu", 4.399, 9.588, 5.737], ["Cu", 6.442, 3.235, 5.908], ["Cu", 4.423, 7.097, 6.131], ["Cu", 0.25, 0.724, 6.285], ["Cu", 4.381, 4.606, 6.485], ["Cu", 2.35, 8.467, 6.675], ["Cu", 4.373, 2.099, 6.809], ["Cu", 2.358, 5.984, 6.987], ["Cu", 6.459, 9.794, 7.194], ["Cu", 2.304, 3.435, 7.35], ["Cu", 6.499, 7.298, 7.566], ["Cu", 2.31, 0.915, 7.689], ["Cu", 6.442, 4.818, 7.848], ["Cu", 4.407, 8.634, 8.11], ["Cu", 6.436, 2.26, 8.242], ["Cu", 4.433, 6.194, 8.554], ["Cu", 2.294, 10.016, 8.709], ["Cu", 4.346, 3.666, 8.834], ["Cu", 2.387, 7.556, 9.07], ["Cu", 4.389, 1.17, 9.119], ["Cu", 2.333, 5.07, 9.229], ["Cu", 6.443, 8.802, 9.548], ["Cu", 2.299, 2.414, 9.673], ["Cu", 6.488, 6.36, 9.935], ["Cu", 4.35, 10.177, 10.001], ["Cu", 6.451, 3.834, 10.069], ["Cu", 0.304, 1.374, 10.829], ["Cu", 4.499, 7.797, 10.835], ["Cu", 4.462, 5.233, 10.938], ["Cu", 2.215, 9.011, 11.164], ["Cu", 4.336, 2.672, 11.198], ["Cu", 4.36, 0.228, 11.301], ["Cu", 2.372, 6.55, 11.329], ["Cu", 2.35, 4.102, 11.352], ["Cu", 4.016, 10.154, 12.35], ["Cu", 6.103, 3.925, 12.363], ["Cu", 6.127, 6.418, 12.371], ["Cu", 1.733, 2.329, 12.717], ["Cu", 5.941, 8.769, 12.857], ["Cu", 1.816, 5.168, 13.319], ["Cu", 3.843, 1.254, 13.332], ["Cu", 1.867, 7.656, 13.414], ["Cu", 3.844, 3.747, 13.462], ["Cu", 8.007, 10.137, 13.523], ["Cu", 3.971, 6.296, 13.605], ["Cu", 5.879, 2.345, 14.164], ["Cu", 3.885, 8.703, 14.301], ["Cu", 5.881, 4.895, 14.554], ["Cu", 1.757, 0.943, 14.71], ["Cu", 5.949, 7.338, 14.828], ["Cu", 1.76, 3.465, 15.033], ["Cu", 5.946, 9.852, 15.177], ["Cu", 1.809, 6.079, 15.474], ["Cu", 3.825, 2.179, 15.589], ["Cu", 1.818, 8.566, 15.725], ["Cu", 3.82, 4.684, 15.858], ["Cu", 5.901, 0.8, 16.095], ["Cu", 3.885, 7.16, 16.242], ["Cu", 5.893, 3.311, 16.49], ["Cu", 3.87, 9.651, 16.666], ["Cu", 5.916, 5.811, 16.861], ["Cu", 1.77, 1.94, 17.03], ["Cu", 5.943, 8.31, 17.177], ["Cu", 1.783, 4.45, 17.369], ["Cu", 3.851, 0.595, 17.544], ["Cu", 1.806, 6.982, 17.749], ["Cu", 3.838, 3.113, 17.911], ["Cu", 7.991, 9.474, 18.096], ["Cu", 3.853, 5.607, 18.256], ["Cu", 5.908, 1.75, 18.462], ["Cu", 3.869, 8.103, 18.631], ["Cu", 5.913, 4.248, 18.828], ["Cu", 1.791, 0.39, 19.004], ["Cu", 5.923, 6.756, 19.186], ["Cu", 1.784, 2.897, 19.365], ["Cu", 5.924, 9.257, 19.536], ["Cu", 1.793, 5.401, 19.716], ["Cu", 3.851, 1.545, 19.897], ["Cu", 1.796, 7.909, 20.085], ["Cu", 3.852, 4.049, 20.26], ["Cu", 5.92, 0.192, 20.448], ["Cu", 3.857, 6.549, 20.623], ["Cu", 5.918, 2.692, 20.812]], "upper_crystal": {"fills_the_heights_above_A": 20.896, "vectors_A": [[6.1932, 0.0, 0.0], [2.0644, 10.2183, 0.0], [2.0644, -3.8579, 0.1806]], "atoms_A": [["Cu", 1.793, 6.968, 17.736]]}}, "run_times": ["r²SCAN relaxation between two leads, in our DFT code (177 atoms): 20 s on one H200.", "r²SCAN transmission in our DFT code (265 atoms): 8,487 s on 32 vCPUs (AMD EPYC 9755).", "PBEsol transmission in our DFT code (265 atoms): 8,170 s on 32 vCPUs (AMD EPYC 9755).", "LAK transmission in our DFT code, in which at least one calculation stopped for want of memory (265 atoms): 3,010 s on 32 vCPUs (Intel Xeon).", "LAK transmission in our DFT code (265 atoms): 474 s on one H100."]}